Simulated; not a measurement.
{"formula": "AgPtSbO6", "space_group": "P-31c", "property": "magnetic moments under pressure", "method": {"name": "r²SCAN, from cells of slightly less and more volume with the shape and atoms relaxed, at 0 K", "program": "dft", "known_error": "In our tests of r²SCAN on three strongly magnetic metals, the net moment's fall with pressure was within 12% of the measured one in two of them, but three times too small in YFe₂, and in 29 crystals whose d ln m/d ln V was 1 or more, another meta-GGA found no magnetic order in half, and typically differed by a factor of two in the rest."}, "notes": ["The values leave out spin–orbit coupling.", "The remaining notes are on the crystal's structure and ground state.", "Without a U, r²SCAN can turn an insulating oxide or halide with moments into a metal.", "r²SCAN can give a metal moments that are too large, or that the real one lacks, and can choose the wrong order."], "structure": {"cell": {"a": 5.234, "c": 9.184}, "sites": [["Ag", "2b", 0, 0, 0], ["Pt", "2c", "1/3", "2/3", 0.25], ["Sb", "2d", "2/3", "1/3", 0.25], ["O", "12i", 0.003, 0.365, 0.1325]], "relaxed_in": "r²SCAN", "starting_structure": "a calculated one from the Alexandria database"}, "values": {"log_moment_slope_with_log_volume": -4.39, "hydrostatic_bulk_modulus_GPa": 104}, "ground_state": {"method": "r²SCAN", "program": "dft", "energy_above_hull_meV_per_atom": 93, "magnetic_order": "antiferromagnetic"}, "notes_on_the_results": {"notes": ["With 2% less and more volume (steps of 0.02 in ln V), and the shape and atoms relaxed, in the same magnetic order, the pressure changes by +2.24 and −1.92 GPa, which is a bulk modulus of 104 GPa. Each 1% of volume changes a by 0.14% and c by 0.72%.", "The integral of the spin density's size, which is 0.12 μB per atom, changes by +8.02% when squeezed and by −9.56% when stretched, so d ln m/d ln V is −4.39."]}, "run_times": {"this_property": ["r²SCAN relaxation in a fixed cell, 5 runs (18 atoms, 600 k-points, spin-polarised): from 27 s (1 step) to 72 s (4 steps) on 16 vCPUs (AMD EPYC), summing to 4.2 min."]}}